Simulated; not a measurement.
{"formula": "Hf2TiC3", "space_group": "P-3m1", "property": "Bader charges", "method": {"name": "r²SCAN, with Bader's analysis of the density", "program": "our DFT code", "known_error": "In our tests on over 100 crystals, our DFT code's and VASP's mean charges of an element differed by 0.01 e in the median, and by about 0.3 e at most, in perchlorates, where our DFT code's match a calculation with all the electrons."}, "notes": ["Sites are numbered by element in the order of the structure's list, and are given only where an element's atoms differ by 0.05 e or more.", "A Bader charge is not an oxidation state: in a salt it's usually smaller, and in an alloy it also counts how the atoms share the space.", "Our own script averages the atoms' charges, and gives any maximum of the density on a bond between two like atoms of a non-metal or metalloid to those atoms.", "Electrons between the atoms, as in an electride, count as an atom's unless the density has a maximum there.", "The values leave out spin–orbit coupling."], "structure": {"cell": {"a": 3.217, "c": 7.85}, "sites": [["Hf", "2d", "1/3", "2/3", 0.3276], ["Ti", "1a", 0, 0, 0], ["C", "1b", 0, 0, 0.5], ["C", "2d", "1/3", "2/3", 0.8436]], "relaxed_in": "r²SCAN", "starting_structure": "a calculated one from the Open Quantum Materials Database"}, "values": {"mean_charges_e": {"Hf": 2.04, "Ti": 1.81, "C": -1.97}, "charges_of_unlike_sites_e": {"C1": -2.04, "C2": -1.93}, "mean_basin_volumes_Å3": {"Hf": 10.9, "Ti": 8.2, "C": 13.5}}, "ground_state": {"method": "r²SCAN", "program": "our DFT code", "energy_above_hull_meV_per_atom": 40, "magnetic_order": "none"}, "run_times": {"this_property": ["Our DFT code, r²SCAN single point with Bader charges (6 atoms, 1,125 k-points): 11 s on 4 vCPUs (AMD EPYC)."]}}